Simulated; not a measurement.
{"formula": "K3Mg(CO3)(PO4)", "space_group": "Pmmn", "property": "spin–orbit splittings at the band edges", "method": {"name": "r²SCAN with spin–orbit coupling", "program": "dft", "known_error": "In our tests on 11 semiconductors with no atom heavier than tellurium, r²SCAN's split-off energies were typically 5% under the measured ones (in Carrier and Wei, arXiv:cond-mat/0403409), while its gaps are usually too narrow, and its spin splittings have had only one test against measurement (Sakano et al., arXiv:1205.3005)."}, "notes": ["The bands, and so the gap, were made self-consistent with spin–orbit coupling, with no atom moved.", "The crystal has an inversion, which with time reversal keeps every level twofold, so no band's spins are split.", "Coordinates of k are in the reciprocal axes of the conventional cell.", "The remaining notes are on the crystal's structure and ground state.", "The gap in r²SCAN is typically 20 to 30% too narrow, by our tests."], "structure": {"origin_choice": 2, "cell": {"a": 5.606, "b": 6.785, "c": 9.388}, "sites": [["K", "2a", 0.25, 0.25, 0.0696], ["K", "4e", 0.25, 0.5111, 0.7068], ["Mg", "2b", 0.25, 0.75, 0.35], ["C", "2b", 0.25, 0.75, 0.081], ["P", "2a", 0.25, 0.25, 0.421], ["O", "2b", 0.25, 0.75, 0.9448], ["O", "4e", 0.25, 0.0647, 0.3261], ["O", "4f", 0.0256, 0.25, 0.5161], ["O", "4f", 0.5529, 0.25, 0.8466]], "relaxed_in": "r²SCAN", "starting_structure": "a calculated one from the Alexandria database"}, "values": {"r²SCAN_gap_without_the_coupling_eV": 5.45, "r²SCAN_gap_with_the_coupling_eV": 5.45, "valence_top_at": "near k = (0, 0.25, 0)", "conduction_bottom_at": "Γ", "valence_spin_splitting_meV": 0, "valence_spin_splitting_coefficient_α_eV_Å": 0, "conduction_spin_splitting_meV": 0, "conduction_spin_splitting_coefficient_α_eV_Å": 0}, "ground_state": {"method": "r²SCAN", "program": "dft", "energy_above_hull_meV_per_atom": 0, "magnetic_order": "none"}, "notes_on_the_results": {"notes": ["Without the coupling, neither edge is a threefold level that lies clear of the other bands, so no split-off energy is given."]}, "run_times": {"this_property": ["r²SCAN+SOC single point with band energies (26 atoms, 36 k-points, with a search for the band edges over many further k-points): 15 s on 16 vCPUs (AMD EPYC)."]}}